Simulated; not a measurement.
{"formula": "AgMgAsO4", "space_group": "I-4", "property": "point defect", "of": {"defect": "As on Mg's site"}, "method": {"name": "r²SCAN supercell at one k-point, searched from several starting structures in PBEsol, corrected for its size, and set against HSE06's band edges", "program": "VASP 6.6.1, with our DFT code for the band edges and the permittivity, and pydefect 0.10.1 for the correction"}, "notes": ["Charges from +3 to −1 were calculated, in a supercell of 56 atoms whose images lie 10.5 Å apart. There, at one mean-value k-point, away from Γ, VASP relaxed 15 defect structures with PBEsol, and then, with r²SCAN, the best at each charge that the defect held. A relaxation stops, often at its first step in the second functional, once it is predicted to gain under 4 meV more in the first or 8 meV in the second, and that gain is counted. One that runs out of steps may have up to 50 meV left. The size correction (after Kumagai and Oba) uses a static permittivity of 5.5 to 7.8 by axis.", "Only the nearest neighbours are listed, so longer bonds may be left out.", "The remaining notes are on the crystal's structure and ground state.", "r²SCAN puts Cu's and Ag's filled d levels too high, so such a compound's gap is typically 0.8 to 1.5 eV too narrow, and can close."], "caution": "Some of these results are doubtful; see the notes after them.", "structure": {"cell": {"a": 5.25, "c": 7.857}, "sites": [["Ag", "2a", 0, 0, 0], ["Mg", "2b", 0, 0, 0.5], ["As", "2c", 0, 0.5, 0.25], ["O", "8g", 0.1494, 0.2806, 0.3713]], "relaxed_in": "r²SCAN", "starting_structure": "a calculated one from the Alexandria database"}, "values": {"stable_charges": null, "transition_levels": null, "formation_energy_with_fermi_level_at_valence_band_top_eV": null, "formation_energy_with_fermi_level_in_mid_gap_eV": null}, "ground_state": {"method": "r²SCAN", "program": "our DFT code", "energy_above_hull_meV_per_atom": 55, "magnetic_order": "none"}, "notes_on_the_results": {"notes": ["The band edges are HSE06's, by our DFT code, 3.5 eV apart. Aligned by the mean electrostatic potential, HSE06's valence-band top lies 0.94 eV below r²SCAN's, and its conduction-band bottom 0.45 eV above r²SCAN's, whose gap is 2.12 eV with the supercell's settings. Unless it is said below, a deep level stays put while those edges move, so its depth changes by that edge's shift.", "The defect's levels aren't settled, since at a charge of −1 the whole cell rearranged. Started from the same rearrangement, the perfect supercell gains nothing that matters in PBEsol, so the rearrangement is the defect's own, and reaches too far for this cell.", "The study goes on without counting those runs of the defect, so none of the numbers below is settled. As the Fermi level rises through the gap, the defect's charge goes from +3 to +1, then −1. (+3/+1) lies 0.14 eV above the valence-band top and 3.38 eV below the conduction-band bottom. It takes more than one electron at once (negative U), and there the charge +2 lies 0.22 eV higher. (+1/−1) lies 2.63 eV above the valence-band top and 0.88 eV below the conduction-band bottom. It takes more than one electron at once (negative U), and there the charge 0 lies 0.26 eV higher.", "At a charge of +3, it has 4 O at 1.72 Å, where Mg had 4 O at 1.95 Å. At a charge of +1, it has 4 O at 1.86 to 2.07 Å, where Mg had 4 O at 1.95 Å, and lies 0.5 Å off the site. At a charge of −1, it has 4 O at 1.66 to 2.10 Å, where Mg had 4 O at 1.95 Å, and lies 0.9 Å off the site, and one O atom has moved 1.3 Å off its site.", "Formation energy, not settled: 2.11 eV with the Fermi level in mid-gap (0.07 eV at the valence-band top and 2.10 eV at the conduction-band bottom), with chemical potentials, counted from the elements at 0 K, of −2.32 eV for As and −5.69 eV for Mg, in equilibrium with elemental Ag, solid AgMg₄(AsO₄)₃ (structure by analogy), solid Ag₃AsO₄ (structure by analogy) and solid MgAs₂O₆ (structure by analogy). By these energies the crystal can't form from O₂ at 1000 K and 1 bar (−1.10 eV for O), so, of the growths that its competing phases allow, the one that needs the least of that gas is taken, whether or not it is the best. These energies put the crystal 55 meV per atom above its competing phases of other formulas, so it is taken as level with them, which narrows the chemical potentials' range or fixes them.", "At a charge of −1 the defect can capture a hole from the valence-band top, which frees 2.37 eV. Its luminescence isn't settled, since its levels aren't, so these numbers are only for information. The atoms then move, by 5.8 amu^½ Å in mass-weighted distance, and give 0.80 eV to phonons, so the emission peaks at 1.57 eV. Of that relaxation, 0.34 eV is the correction for the cell's size, mostly for the ions' polarisation beyond it. The motion and its forces are only those within the cell. By the forces that set off that motion, the phonons' mean energy is 40 meV, and so the Huang–Rhys factor is 20. That makes the band 0.42 eV wide at half its height in the cold, and 0.52 eV at 300 K. The two states' parabolas cross 0.77 eV up, which is the classical barrier to capture without light. Any error in HSE06's gap passes into these energies. This capture is at the level (0/−1), 2.37 eV above the valence-band top and 1.15 eV below the conduction-band bottom. That isn't among the levels above, since the state at a charge of 0 misses being stable by 0.26 eV where it comes nearest. In that state, with one unpaired electron and 62% of the atoms' spin on one As and two O, it has 4 O at 1.73 to 2.11 Å, where Mg had 4 O at 1.95 Å, and lies 0.7 Å off the site, and one O atom has moved 0.8 Å towards the defect's site.", "At a charge of −1 at least one starting structure didn't settle, or rearranged the whole cell, and is left out. That near the valence-band top, and at so high a charge, (+3/+1) may not lie in the gap at all, given the error of the correction for the cell's size.", "These further numbers aren't settled. Another state at a charge of −1 isn't counted, since the whole cell rearranged. If it is counted, then by r²SCAN's own states, at +3, +2, +1, 0 and −1, (+1/−1) lies 1.17 eV below the conduction-band bottom."], "on_the_method": {"known_error": "This sort of defect wasn't checked systematically, but donors' levels deeper than 0.1 eV were 0.4 eV from measured ones on average, and anion vacancies' 0.6 eV; formation energies were 0.5 eV off for Schottky and Frenkel pairs, nearly all in halides, and a like calculation of neutral oxygen vacancies was 0.8 eV off."}}, "run_times": {"this_property": ["Our DFT code, r²SCAN single point (7 atoms, 72 k-points): 6 s on 4 vCPUs (AMD EPYC).", "Our DFT code, HSE06 single point with band energies (7 atoms, 5×5×5 k-mesh, bands at 1 k-point): 24 s on 16 vCPUs (AMD EPYC).", "Our DFT code, r²SCAN single point with band energies (7 atoms, 6×6×6 k-mesh, bands at 4 k-points): 8 s on 4 vCPUs (AMD EPYC).", "Our DFT code, r²SCAN DFPT Γ-point phonons, permittivity and Born charges with their ground state (7 atoms, 5×5×5 k-mesh, further k-points of its own for the field's response): 15 s on 16 vCPUs (AMD EPYC).", "pydefect, finite-size charge corrections, 18 runs: 2 s each on 4 vCPUs (AMD EPYC), summing to 36 s.", "Its runs, timed or not, include those on the perfect crystal, and any on an element, but not those behind its hull of competing phases."]}}